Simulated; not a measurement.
{"material": "amorphous Al₅₆B₄₄ oxynitride with 10% N", "family": "silicate glasses and oxynitrides", "design": {"base": "Al", "second": "B", "second_percent": 44, "third": null, "third_percent": 0, "fourth": null, "fourth_percent": 0, "nitrogen": 10}, "nominal_atomic_percent": {"Al": 23.06, "B": 18.12, "N": 5.88, "O": 52.94}, "method": "One cell of this glass, which learned potentials quenched from the melt and DFT then relaxed. One cell's values scatter about the glass's. Springs kept the hot anions from pairing. So fast a quench leaves more disorder than a real glass has, and the composition may really crystallise or unmix. VASP then calculated the cells in r²SCAN+rVV10 at one k-point, without spin. A cell counts as relaxed if no force is over 0.15 eV/Å. A learned potential proposes how the ions follow a strain or a field, and directions in which it slides are pinned. That can leave one cell's modulus a fifth too high. The moduli are Voigt's averages, an upper bound. Neighbours are counted within 1.32 times the cation's usual distance to its three nearest anions, and their means are over the cations. The mean bond length averages each kind of bond's median. The formation energy is from the elements' crystals and molecules, whose runs had their own cutoff and k-meshes, with no correction. The electrons' responses are plain r²SCAN's. The spectrum is of independent electrons on a finer mesh, with the empty bands raised by HSE06's shift. Tauc's line is fitted where α is 30,000 to 200,000 per cm, and no gap is given where it ends well below the cells' lowest transitions. The index is at 633 nm, from ε∞ in a finite field, with that spectrum's dispersion.", "check_against_measurements": {"summary": "Against measurements on dense films and bulk glasses of oxides and oxynitrides, this method's mean error, and its root-mean-square error in a change, were: density 1% low and 5% (45 cases); Young's modulus 18% low and 21% (29 cases); index 1% high and 3% (34 cases); dielectric constant κ 3% low and 37% (76 cases); Tauc gap 13% low and 23% (31 cases, and 1 with no value). Over amorphous materials of all sorts, they were 1% high and 2% for 50 bond lengths, and 1% high and 13% for 53 coordination numbers. No formation energy or thermal conductivity was compared.", "properties": {"density": {"bar": "met", "least_change_taken_as_resolved": "12%"}, "Young's modulus": {"bar": "missed, with an error in a change of 21% (23% among films), against a bar of 11% and 64% for predicting no change", "least_change_taken_as_resolved": "26%"}, "refractive index": {"bar": "missed, with an error in a change of 4.1% among films, against a bar of 3.5% and 19% for predicting no change", "least_change_taken_as_resolved": "7%"}, "dielectric constant κ": {"bar": "missed, with an error in a change of 37% (45% among films), against a bar of 15% and 90% for predicting no change", "least_change_taken_as_resolved": "45%"}, "Tauc gap": {"bar": "missed, with an error in a change of 23%, against a bar of 9% and 39% for predicting no change", "least_change_taken_as_resolved": "26%"}, "mean bond length": {"bar": "missed, with an error in a change of 2.7% among films, against a bar of 2% and 22% for predicting no change", "least_change_taken_as_resolved": "4%"}, "mean coordination number": {"bar": "missed, with an error in a change of 13% (15% among films), against a bar of 10% and 69% for predicting no change", "least_change_taken_as_resolved": "17%"}}}, "atoms_in_the_cell": {"Al": 24, "B": 18, "N": 6, "O": 54}, "density_g_per_cm3": 2.534, "youngs_modulus_gpa": 100.998, "mean_coordination": 3.905, "mean_bond_length_angstrom": 1.679, "formation_energy_ev_per_atom": -2.716, "static_dielectric_constant": 5.928, "refractive_index": 1.609, "tauc_gap_ev": 6.412, "bulk_modulus_gpa": 63.022, "shear_modulus_gpa": 40.959, "electronic_dielectric_constant": 2.549, "hse06_gap_between_levels_at_gamma_ev": 5.174, "failures": [], "structure_from_the_learned_potential": {"cubic_cell_side_angstrom": 10.571, "positions_angstrom": {"Al": [[7.661, 0.106, 1.617], [9.829, 7.235, 3.637], [4.387, 1.523, 1.614], [8.014, 1.558, 8.415], [10.194, 3.577, 6.955], [2.144, 5.678, 4.101], [10.073, 0.33, 7.36], [0.229, 1.547, 4.784], [1.94, 4.996, 9.258], [0.575, 8.953, 5.811], [7.061, 5.516, 10.43], [1.25, 8.077, 8.41], [5.329, 2.2, 6.105], [0.546, 3.839, 1.021], [4.724, 6.211, 4.042], [10.105, 1.031, 10.555], [0.729, 8.688, 1.008], [9.894, 6.369, 9.694], [2.245, 10.568, 10.059], [1.497, 2.549, 8.695], [3.208, 0.473, 4.711], [9.842, 4.575, 4.291], [3.989, 0.671, 7.87], [4.795, 3.5, 9.048]], "B": [[7.374, 0.236, 5.9], [1.618, 9.072, 3.593], [10.031, 6.475, 6.652], [6.117, 1.647, 0.076], [3.054, 10.194, 2.025], [8.711, 8.123, 0.898], [4.368, 6.661, 9.922], [8.489, 4.609, 2.21], [4.047, 8.952, 9.311], [2.689, 3.074, 5.046], [4.011, 6.127, 7.813], [9.612, 2.164, 2.336], [7.398, 6.626, 3.422], [7.694, 9.212, 4.163], [3.083, 7.384, 6.064], [7.88, 4.184, 8.657], [3.282, 4.0, 2.362], [5.614, 4.741, 6.361]], "N": [[3.21, 6.275, 9.04], [9.664, 3.645, 2.344], [3.335, 0.284, 0.817], [2.073, 9.14, 2.259], [8.461, 5.601, 3.312], [3.19, 7.022, 4.714]], "O": [[4.719, 9.937, 8.728], [4.736, 4.946, 7.59], [5.288, 5.764, 10.369], [8.415, 6.976, 0.176], [9.753, 5.202, 6.19], [0.336, 1.941, 7.373], [3.822, 0.279, 3.071], [8.597, 3.221, 7.99], [4.137, 7.176, 6.972], [9.943, 3.035, 5.213], [0.637, 10.287, 0.207], [10.373, 0.059, 5.586], [2.026, 3.899, 1.855], [1.918, 7.864, 6.657], [0.547, 2.47, 10.374], [3.547, 5.229, 3.003], [9.417, 0.716, 9.036], [2.957, 3.549, 9.347], [7.654, 10.133, 3.22], [6.643, 4.035, 9.193], [0.437, 5.854, 3.706], [7.02, 1.336, 9.747], [2.423, 1.02, 8.656], [0.43, 8.51, 3.973], [8.192, 0.577, 6.989], [0.528, 5.19, 10.436], [2.012, 1.836, 4.814], [9.927, 7.486, 5.766], [2.627, 8.989, 9.285], [2.117, 9.694, 4.726], [4.688, 7.982, 10.026], [4.101, 0.533, 6.157], [8.93, 1.412, 1.293], [4.931, 2.143, 7.89], [5.041, 2.454, 10.555], [4.008, 3.006, 5.244], [1.938, 4.195, 5.023], [0.5, 7.74, 10.076], [7.639, 4.564, 1.187], [8.456, 5.346, 9.092], [8.06, 7.846, 3.845], [4.166, 3.016, 2.431], [6.508, 1.098, 5.415], [0.35, 9.402, 7.634], [8.123, 9.298, 0.671], [5.603, 5.638, 5.4], [9.815, 8.011, 1.804], [6.355, 3.64, 6.371], [10.48, 6.705, 7.97], [10.368, 1.395, 3.101], [7.567, 9.5, 5.471], [0.951, 4.175, 8.029], [6.121, 6.669, 3.07], [6.157, 1.001, 1.332]]}}, "structure_relaxed_by_dft": {"cubic_cell_side_angstrom": 10.546, "positions_angstrom": {"Al": [[7.642, 0.101, 1.611], [9.801, 7.222, 3.636], [4.382, 1.507, 1.649], [7.969, 1.55, 8.397], [10.161, 3.56, 6.928], [2.136, 5.682, 4.088], [10.03, 0.326, 7.336], [0.234, 1.53, 4.766], [1.93, 4.991, 9.22], [0.573, 8.935, 5.796], [7.041, 5.496, 10.408], [1.251, 8.06, 8.394], [5.331, 2.208, 6.093], [0.554, 3.825, 1.012], [4.718, 6.209, 4.01], [10.07, 1.027, 10.522], [0.718, 8.668, 1.009], [9.862, 6.351, 9.667], [2.232, 0.008, 10.035], [1.499, 2.543, 8.656], [3.213, 0.466, 4.711], [9.828, 4.552, 4.259], [4.009, 0.672, 7.866], [4.791, 3.503, 9.034]], "B": [[7.33, 0.238, 5.871], [1.621, 9.043, 3.587], [10.003, 6.458, 6.634], [6.095, 1.652, 0.096], [3.052, 10.164, 2.017], [8.675, 8.095, 0.898], [4.346, 6.643, 9.915], [8.46, 4.581, 2.198], [4.047, 8.939, 9.32], [2.676, 3.076, 5.056], [4.011, 6.132, 7.793], [9.606, 2.15, 2.329], [7.372, 6.596, 3.408], [7.669, 9.179, 4.155], [3.083, 7.385, 6.043], [7.86, 4.174, 8.621], [3.285, 3.987, 2.364], [5.617, 4.748, 6.342]], "N": [[3.193, 6.28, 9.012], [9.652, 3.629, 2.346], [3.331, 0.289, 0.82], [2.075, 9.103, 2.25], [8.422, 5.566, 3.305], [3.19, 7.02, 4.697]], "O": [[4.734, 9.916, 8.733], [4.74, 4.95, 7.571], [5.263, 5.731, 10.339], [8.379, 6.938, 0.189], [9.73, 5.184, 6.167], [0.343, 1.926, 7.339], [3.826, 0.275, 3.077], [8.584, 3.204, 7.967], [4.142, 7.184, 6.954], [9.915, 3.017, 5.188], [0.632, 10.266, 0.213], [10.316, 0.051, 5.561], [2.038, 3.874, 1.832], [1.91, 7.839, 6.643], [0.552, 2.457, 10.338], [3.536, 5.229, 2.989], [9.384, 0.711, 9.003], [2.958, 3.548, 9.293], [7.671, 10.108, 3.216], [6.624, 4.021, 9.166], [0.435, 5.85, 3.681], [7.005, 1.324, 9.751], [2.436, 1.025, 8.632], [0.421, 8.503, 3.961], [8.145, 0.578, 6.964], [0.521, 5.172, 10.403], [2.017, 1.828, 4.812], [9.898, 7.47, 5.744], [2.62, 8.979, 9.265], [2.11, 9.675, 4.729], [4.659, 7.964, 10.061], [4.111, 0.531, 6.154], [8.906, 1.404, 1.292], [4.964, 2.136, 7.883], [5.02, 2.464, 0.002], [3.99, 3.03, 5.293], [1.918, 4.194, 5.001], [0.486, 7.725, 10.055], [7.613, 4.515, 1.173], [8.43, 5.34, 9.058], [8.033, 7.815, 3.842], [4.169, 3.002, 2.469], [6.49, 1.118, 5.359], [0.351, 9.386, 7.614], [8.094, 9.272, 0.656], [5.602, 5.642, 5.373], [9.782, 7.986, 1.806], [6.362, 3.645, 6.355], [10.452, 6.693, 7.951], [10.39, 1.383, 3.073], [7.485, 9.461, 5.462], [0.943, 4.166, 7.993], [6.101, 6.661, 3.025], [6.139, 1.003, 1.36]]}}, "run_times": ["melt and quench on the learned potential PET-MAD-S 1.6 (with VASP's single points, to correct its pressure), 6 runs (102 atoms): 5,255 to 8,296 s each on 4 vCPUs (AMD EPYC).", "r²SCAN+rVV10 relaxation in VASP, 6 runs (102 atoms): 295 to 498 s each on 16 vCPUs (AMD EPYC).", "r²SCAN response to a field in VASP, 4 runs (102 atoms): 407 to 1,092 s each on 16 vCPUs (AMD EPYC, Intel Xeon).", "r²SCAN+rVV10 force constants in VASP, 4 runs (102 atoms): 540 to 730 s each on 16 vCPUs (AMD EPYC).", "r²SCAN+rVV10 elastic constants in VASP, 6 runs (102 atoms): 583 to 1,322 s each on 16 vCPUs (AMD EPYC).", "HSE06 levels in VASP, 4 runs (102 atoms): 68 to 145 s each on 16 vCPUs (AMD EPYC, Intel Xeon).", "r²SCAN optical spectrum in VASP, 4 runs (102 atoms): 299 to 715 s each on 16 vCPUs (AMD EPYC, Intel Xeon)."]}